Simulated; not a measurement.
{"series": "a molecule that takes the H off one passivated site (at H122, a dangling bond on Si, backed by three Si (a model of the Pb1 centre)) in a stack of Si₄O₅N₂ on Si(001), by the molecule", "what_changes": "the molecule", "about": "These values are gathered from the members' own records, and the series may have further members that aren't given here. A pair of members is compared in the methods that have both. The methods disagree on it if two put it in opposite orders, each by more than any stated margin, and it's otherwise too close to tell if one is within that margin. Signs are counted likewise. A percentage is null where the mean size is within the margin. Agreement between methods doesn't show that they're right.", "quantities": [{"quantity": "the barrier from the start, in eV", "methods_and_checks": [{"for": ["HF"], "about": "Plane-wave PAW DFT, with waves that fade out about a cutoff of 510 eV and end at 561, the one k-point (¼, ¼, ¼) and 0.01 eV of Gaussian smearing. A learned potential proposed each route, and r²SCAN and HSE06 each relaxed its ends and its elastic band, unless a member's note says otherwise. The other hybrids are single points on HSE06's path, and the other functionals on r²SCAN's. Each member has its own lowest route, so the partner atoms can differ, as well as what the series changes. A route has a start and an end. Each is this route's own local minimum, with the reactants or the products side by side, and their lowest form can lie well under it. A site alone was relaxed once from the clean stack's structure, with no search for lower forms. Against 10 measured activation energies of H₂'s reaction with dangling bonds and of the H's loss, with zero-point terms, HSE06 was 0.35 eV off on average (16% of their size). That missed our marks, but beat predicting no change between like cases. The others' mean misses were: HISS 0.36 eV (17%), r²SCAN 0.39 eV (18%). At the Si and Ge of a channel, its barriers counted from H₂ in the gas were on average 0.33 eV too low (21%), and its energies to free an H atom 0.48 eV too high (18%). Some of the measured barriers count from H₂ dissolved in the oxide, which could move that first error by 0.1 eV (6%) either way. Those are all in Si, SiGe, SiC or SiO₂, and no other material's, passivant's or step's energy was checked."}, {"for": ["H₂", "H₂O"], "about": "Plane-wave PAW DFT, with waves that fade out about a cutoff of 510 eV and end at 561, the one k-point (¼, ¼, ¼) and 0.01 eV of Gaussian smearing. A learned potential proposed each route, and r²SCAN and HSE06 each relaxed its ends and its elastic band, unless a member's note says otherwise. The other hybrids are single points on HSE06's path, and the other functionals on r²SCAN's. Each member has its own lowest route, so the partner atoms can differ, as well as what the series changes. A route has a start and an end. Each is this route's own local minimum, with the reactants or the products side by side, and their lowest form can lie well under it. Against 10 measured activation energies of H₂'s reaction with dangling bonds and of the H's loss, with zero-point terms, HSE06 was 0.35 eV off on average (16% of their size). That missed our marks, but beat predicting no change between like cases. The others' mean misses were: HISS 0.36 eV (17%), r²SCAN 0.39 eV (18%). At the Si and Ge of a channel, its barriers counted from H₂ in the gas were on average 0.33 eV too low (21%), and its energies to free an H atom 0.48 eV too high (18%). Some of the measured barriers count from H₂ dissolved in the oxide, which could move that first error by 0.1 eV (6%) either way. Those are all in Si, SiGe, SiC or SiO₂, and no other material's, passivant's or step's energy was checked."}], "members": [{"member": "HF", "HSE06": 1.41, "HISS": 1.55, "r²SCAN": 1.32, "r²SCAN+rVV10": 1.33, "RPBE": 1.21}, {"member": "H₂", "note": "In r²SCAN the program warned that an end may lie above its minimum, which would make the barrier from it too low.", "HSE06": 3.29, "HISS": 3.61, "r²SCAN": 3.23, "r²SCAN+rVV10": 3.19, "RPBE": 3.03}, {"member": "H₂O", "note": "In HSE06 and r²SCAN the step between the relaxed ends differs from its name, as Si4–O238 also breaks. In r²SCAN another route's end, with the products placed otherwise, lies 0.47 eV under this one's, so the barrier from there is that much higher.", "HSE06": 1.95, "HISS": 2.07, "r²SCAN": 2.1, "r²SCAN+rVV10": 2.09, "RPBE": 2.04}], "agreement": {"margin": 0.05, "all methods": {"on_each_member's_sign": {"agree": 3, "disagree": 0}, "on_each_pair's_order": {"agree": 3, "disagree": 0}}, "HISS against HSE06": {"on_each_member's_sign": {"agree": 3, "disagree": 0}, "on_each_pair's_order": {"agree": 3, "disagree": 0}, "mean_difference": 0.193, "mean_absolute_difference_as_percent_of_the_mean_size": 8.7, "mean_absolute_difference_in_changes_between_members_as_percent_of_their_mean_size": 10.6}, "r²SCAN against HSE06": {"on_each_member's_sign": {"agree": 3, "disagree": 0}, "on_each_pair's_order": {"agree": 3, "disagree": 0}, "mean_difference": 0.0, "mean_absolute_difference_as_percent_of_the_mean_size": 4.5, "mean_absolute_difference_in_changes_between_members_as_percent_of_their_mean_size": 12.8}, "r²SCAN+rVV10 against HSE06": {"on_each_member's_sign": {"agree": 3, "disagree": 0}, "on_each_pair's_order": {"agree": 3, "disagree": 0}, "mean_difference": -0.0133, "mean_absolute_difference_as_percent_of_the_mean_size": 4.8, "mean_absolute_difference_in_changes_between_members_as_percent_of_their_mean_size": 12.8}, "RPBE against HSE06": {"on_each_member's_sign": {"agree": 3, "disagree": 0}, "on_each_pair's_order": {"agree": 3, "disagree": 0}, "mean_difference": -0.123, "mean_absolute_difference_as_percent_of_the_mean_size": 8.3, "mean_absolute_difference_in_changes_between_members_as_percent_of_their_mean_size": 18.6}}}, {"quantity": "the reverse barrier, in eV", "methods_and_checks": [{"for": ["HF"], "about": "Plane-wave PAW DFT, with waves that fade out about a cutoff of 510 eV and end at 561, the one k-point (¼, ¼, ¼) and 0.01 eV of Gaussian smearing. A learned potential proposed each route, and r²SCAN and HSE06 each relaxed its ends and its elastic band, unless a member's note says otherwise. The other hybrids are single points on HSE06's path, and the other functionals on r²SCAN's. Each member has its own lowest route, so the partner atoms can differ, as well as what the series changes. A route has a start and an end. Each is this route's own local minimum, with the reactants or the products side by side, and their lowest form can lie well under it. A site alone was relaxed once from the clean stack's structure, with no search for lower forms. Against 10 measured activation energies of H₂'s reaction with dangling bonds and of the H's loss, with zero-point terms, HSE06 was 0.35 eV off on average (16% of their size). That missed our marks, but beat predicting no change between like cases. The others' mean misses were: HISS 0.36 eV (17%), r²SCAN 0.39 eV (18%). At the Si and Ge of a channel, its barriers counted from H₂ in the gas were on average 0.33 eV too low (21%), and its energies to free an H atom 0.48 eV too high (18%). Some of the measured barriers count from H₂ dissolved in the oxide, which could move that first error by 0.1 eV (6%) either way. Those are all in Si, SiGe, SiC or SiO₂, and no other material's, passivant's or step's energy was checked."}, {"for": ["H₂", "H₂O"], "about": "Plane-wave PAW DFT, with waves that fade out about a cutoff of 510 eV and end at 561, the one k-point (¼, ¼, ¼) and 0.01 eV of Gaussian smearing. A learned potential proposed each route, and r²SCAN and HSE06 each relaxed its ends and its elastic band, unless a member's note says otherwise. The other hybrids are single points on HSE06's path, and the other functionals on r²SCAN's. Each member has its own lowest route, so the partner atoms can differ, as well as what the series changes. A route has a start and an end. Each is this route's own local minimum, with the reactants or the products side by side, and their lowest form can lie well under it. Against 10 measured activation energies of H₂'s reaction with dangling bonds and of the H's loss, with zero-point terms, HSE06 was 0.35 eV off on average (16% of their size). That missed our marks, but beat predicting no change between like cases. The others' mean misses were: HISS 0.36 eV (17%), r²SCAN 0.39 eV (18%). At the Si and Ge of a channel, its barriers counted from H₂ in the gas were on average 0.33 eV too low (21%), and its energies to free an H atom 0.48 eV too high (18%). Some of the measured barriers count from H₂ dissolved in the oxide, which could move that first error by 0.1 eV (6%) either way. Those are all in Si, SiGe, SiC or SiO₂, and no other material's, passivant's or step's energy was checked."}], "members": [{"member": "HF", "HSE06": 1.82, "HISS": 1.97, "r²SCAN": 1.83, "r²SCAN+rVV10": 1.82, "RPBE": 1.65}, {"member": "H₂", "note": "In r²SCAN the program warned that an end may lie above its minimum, which would make the barrier from it too low.", "HSE06": 3.29, "HISS": 3.61, "r²SCAN": 3.23, "r²SCAN+rVV10": 3.19, "RPBE": 3.04}, {"member": "H₂O", "note": "In HSE06 and r²SCAN the step between the relaxed ends differs from its name, as Si4–O238 also breaks. In r²SCAN another route's end, with the products placed otherwise, lies 0.47 eV under this one's, so the barrier from there is that much higher.", "HSE06": 1.22, "HISS": 1.31, "r²SCAN": 1.47, "r²SCAN+rVV10": 1.46, "RPBE": 1.37}], "agreement": {"margin": 0.05, "all methods": {"on_each_member's_sign": {"agree": 3, "disagree": 0}, "on_each_pair's_order": {"agree": 3, "disagree": 0}}, "HISS against HSE06": {"on_each_member's_sign": {"agree": 3, "disagree": 0}, "on_each_pair's_order": {"agree": 3, "disagree": 0}, "mean_difference": 0.187, "mean_absolute_difference_as_percent_of_the_mean_size": 8.8, "mean_absolute_difference_in_changes_between_members_as_percent_of_their_mean_size": 11.1}, "r²SCAN against HSE06": {"on_each_member's_sign": {"agree": 3, "disagree": 0}, "on_each_pair's_order": {"agree": 3, "disagree": 0}, "mean_difference": 0.0667, "mean_absolute_difference_as_percent_of_the_mean_size": 5.1, "mean_absolute_difference_in_changes_between_members_as_percent_of_their_mean_size": 15.0}, "r²SCAN+rVV10 against HSE06": {"on_each_member's_sign": {"agree": 3, "disagree": 0}, "on_each_pair's_order": {"agree": 3, "disagree": 0}, "mean_difference": 0.0467, "mean_absolute_difference_as_percent_of_the_mean_size": 5.4, "mean_absolute_difference_in_changes_between_members_as_percent_of_their_mean_size": 16.4}, "RPBE against HSE06": {"on_each_member's_sign": {"agree": 3, "disagree": 0}, "on_each_pair's_order": {"agree": 3, "disagree": 0}, "mean_difference": -0.09, "mean_absolute_difference_as_percent_of_the_mean_size": 9.0, "mean_absolute_difference_in_changes_between_members_as_percent_of_their_mean_size": 19.3}}}, {"quantity": "the reaction energy, in eV", "methods_and_checks": [{"for": ["HF"], "about": "Plane-wave PAW DFT, with waves that fade out about a cutoff of 510 eV and end at 561, the one k-point (¼, ¼, ¼) and 0.01 eV of Gaussian smearing. A learned potential proposed each route, and r²SCAN and HSE06 each relaxed its ends and its elastic band, unless a member's note says otherwise. The other hybrids are single points on HSE06's path, and the other functionals on r²SCAN's. Each member has its own lowest route, so the partner atoms can differ, as well as what the series changes. A route has a start and an end. Each is this route's own local minimum, with the reactants or the products side by side, and their lowest form can lie well under it. A site alone was relaxed once from the clean stack's structure, with no search for lower forms. Against 10 measured activation energies of H₂'s reaction with dangling bonds and of the H's loss, with zero-point terms, HSE06 was 0.35 eV off on average (16% of their size). That missed our marks, but beat predicting no change between like cases. The others' mean misses were: HISS 0.36 eV (17%), r²SCAN 0.39 eV (18%). At the Si and Ge of a channel, its barriers counted from H₂ in the gas were on average 0.33 eV too low (21%), and its energies to free an H atom 0.48 eV too high (18%). Some of the measured barriers count from H₂ dissolved in the oxide, which could move that first error by 0.1 eV (6%) either way. Those are all in Si, SiGe, SiC or SiO₂, and no other material's, passivant's or step's energy was checked."}, {"for": ["H₂", "H₂O"], "about": "Plane-wave PAW DFT, with waves that fade out about a cutoff of 510 eV and end at 561, the one k-point (¼, ¼, ¼) and 0.01 eV of Gaussian smearing. A learned potential proposed each route, and r²SCAN and HSE06 each relaxed its ends and its elastic band, unless a member's note says otherwise. The other hybrids are single points on HSE06's path, and the other functionals on r²SCAN's. Each member has its own lowest route, so the partner atoms can differ, as well as what the series changes. A route has a start and an end. Each is this route's own local minimum, with the reactants or the products side by side, and their lowest form can lie well under it. Against 10 measured activation energies of H₂'s reaction with dangling bonds and of the H's loss, with zero-point terms, HSE06 was 0.35 eV off on average (16% of their size). That missed our marks, but beat predicting no change between like cases. The others' mean misses were: HISS 0.36 eV (17%), r²SCAN 0.39 eV (18%). At the Si and Ge of a channel, its barriers counted from H₂ in the gas were on average 0.33 eV too low (21%), and its energies to free an H atom 0.48 eV too high (18%). Some of the measured barriers count from H₂ dissolved in the oxide, which could move that first error by 0.1 eV (6%) either way. Those are all in Si, SiGe, SiC or SiO₂, and no other material's, passivant's or step's energy was checked."}], "members": [{"member": "HF", "HSE06": -0.41, "HISS": -0.43, "r²SCAN": -0.5, "r²SCAN+rVV10": -0.5, "RPBE": -0.44}, {"member": "H₂", "note": "In r²SCAN the program warned that an end may lie above its minimum, which would make the barrier from it too low.", "HSE06": 0.0, "HISS": 0.0, "r²SCAN": 0.0, "r²SCAN+rVV10": 0.0, "RPBE": 0.0}, {"member": "H₂O", "note": "In HSE06 and r²SCAN the step between the relaxed ends differs from its name, as Si4–O238 also breaks. In r²SCAN another route's end, with the products placed otherwise, lies 0.47 eV under this one's, so the barrier from there is that much higher.", "HSE06": 0.74, "HISS": 0.76, "r²SCAN": 0.63, "r²SCAN+rVV10": 0.63, "RPBE": 0.67}], "agreement": {"margin": 0.05, "all methods": {"on_each_member's_sign": {"agree": 2, "disagree": 0, "too_close_to_tell": 1}, "on_each_pair's_order": {"agree": 3, "disagree": 0}}, "HISS against HSE06": {"on_each_member's_sign": {"agree": 2, "disagree": 0, "too_close_to_tell": 1}, "on_each_pair's_order": {"agree": 3, "disagree": 0}, "mean_difference": 0.0, "mean_absolute_difference_as_percent_of_the_mean_size": 3.5, "mean_absolute_difference_in_changes_between_members_as_percent_of_their_mean_size": 3.5}, "r²SCAN against HSE06": {"on_each_member's_sign": {"agree": 2, "disagree": 0, "too_close_to_tell": 1}, "on_each_pair's_order": {"agree": 3, "disagree": 0}, "mean_difference": -0.0667, "mean_absolute_difference_as_percent_of_the_mean_size": 17.4, "mean_absolute_difference_in_changes_between_members_as_percent_of_their_mean_size": 9.6}, "r²SCAN+rVV10 against HSE06": {"on_each_member's_sign": {"agree": 2, "disagree": 0, "too_close_to_tell": 1}, "on_each_pair's_order": {"agree": 3, "disagree": 0}, "mean_difference": -0.0667, "mean_absolute_difference_as_percent_of_the_mean_size": 17.4, "mean_absolute_difference_in_changes_between_members_as_percent_of_their_mean_size": 9.6}, "RPBE against HSE06": {"on_each_member's_sign": {"agree": 2, "disagree": 0, "too_close_to_tell": 1}, "on_each_pair's_order": {"agree": 3, "disagree": 0}, "mean_difference": -0.0333, "mean_absolute_difference_as_percent_of_the_mean_size": 8.7, "mean_absolute_difference_in_changes_between_members_as_percent_of_their_mean_size": 6.1}}}, {"quantity": "the top's height over the separated reactants, with the site neutral, any molecule in the gas and any carrier at the band edge of Si, in eV", "methods_and_checks": [{"for": ["HF"], "about": "Plane-wave PAW DFT, with waves that fade out about a cutoff of 510 eV and end at 561, the one k-point (¼, ¼, ¼) and 0.01 eV of Gaussian smearing. A learned potential proposed each route, and r²SCAN and HSE06 each relaxed its ends and its elastic band, unless a member's note says otherwise. The other hybrids are single points on HSE06's path, and the other functionals on r²SCAN's. Each member has its own lowest route, so the partner atoms can differ, as well as what the series changes. A route has a start and an end. Each is this route's own local minimum, with the reactants or the products side by side, and their lowest form can lie well under it. A site alone was relaxed once from the clean stack's structure, with no search for lower forms. Against 10 measured activation energies of H₂'s reaction with dangling bonds and of the H's loss, with zero-point terms, HSE06 was 0.35 eV off on average (16% of their size). That missed our marks, but beat predicting no change between like cases. The others' mean misses were: HISS 0.36 eV (17%), r²SCAN 0.39 eV (18%). At the Si and Ge of a channel, its barriers counted from H₂ in the gas were on average 0.33 eV too low (21%), and its energies to free an H atom 0.48 eV too high (18%). Some of the measured barriers count from H₂ dissolved in the oxide, which could move that first error by 0.1 eV (6%) either way. Those are all in Si, SiGe, SiC or SiO₂, and no other material's, passivant's or step's energy was checked."}, {"for": ["H₂", "H₂O"], "about": "Plane-wave PAW DFT, with waves that fade out about a cutoff of 510 eV and end at 561, the one k-point (¼, ¼, ¼) and 0.01 eV of Gaussian smearing. A learned potential proposed each route, and r²SCAN and HSE06 each relaxed its ends and its elastic band, unless a member's note says otherwise. The other hybrids are single points on HSE06's path, and the other functionals on r²SCAN's. Each member has its own lowest route, so the partner atoms can differ, as well as what the series changes. A route has a start and an end. Each is this route's own local minimum, with the reactants or the products side by side, and their lowest form can lie well under it. Against 10 measured activation energies of H₂'s reaction with dangling bonds and of the H's loss, with zero-point terms, HSE06 was 0.35 eV off on average (16% of their size). That missed our marks, but beat predicting no change between like cases. The others' mean misses were: HISS 0.36 eV (17%), r²SCAN 0.39 eV (18%). At the Si and Ge of a channel, its barriers counted from H₂ in the gas were on average 0.33 eV too low (21%), and its energies to free an H atom 0.48 eV too high (18%). Some of the measured barriers count from H₂ dissolved in the oxide, which could move that first error by 0.1 eV (6%) either way. Those are all in Si, SiGe, SiC or SiO₂, and no other material's, passivant's or step's energy was checked."}], "members": [{"member": "HF", "HSE06": 1.9, "HISS": 1.97, "r²SCAN": 1.6, "r²SCAN+rVV10": 1.43, "RPBE": 2.1}, {"member": "H₂", "note": "In r²SCAN the program warned that an end may lie above its minimum, which would make the barrier from it too low.", "HSE06": 3.79, "HISS": 4.05, "r²SCAN": 3.66, "r²SCAN+rVV10": 3.53, "RPBE": 3.82}, {"member": "H₂O", "note": "In HSE06 and r²SCAN the step between the relaxed ends differs from its name, as Si4–O238 also breaks. In r²SCAN another route's end, with the products placed otherwise, lies 0.47 eV under this one's, so the barrier from there is that much higher.", "HSE06": 1.88, "HISS": 1.9, "r²SCAN": 1.82, "r²SCAN+rVV10": 1.59, "RPBE": 2.52}], "agreement": {"margin": 0.05, "all methods": {"on_each_member's_sign": {"agree": 3, "disagree": 0}, "on_each_pair's_order": {"agree": 2, "disagree": 1}}, "HISS against HSE06": {"on_each_member's_sign": {"agree": 3, "disagree": 0}, "on_each_pair's_order": {"agree": 2, "disagree": 0, "too_close_to_tell": 1}, "mean_difference": 0.117, "mean_absolute_difference_as_percent_of_the_mean_size": 4.6, "mean_absolute_difference_in_changes_between_members_as_percent_of_their_mean_size": 12.6}, "r²SCAN against HSE06": {"on_each_member's_sign": {"agree": 3, "disagree": 0}, "on_each_pair's_order": {"agree": 2, "disagree": 0, "too_close_to_tell": 1}, "mean_difference": -0.163, "mean_absolute_difference_as_percent_of_the_mean_size": 6.5, "mean_absolute_difference_in_changes_between_members_as_percent_of_their_mean_size": 12.6}, "r²SCAN+rVV10 against HSE06": {"on_each_member's_sign": {"agree": 3, "disagree": 0}, "on_each_pair's_order": {"agree": 2, "disagree": 0, "too_close_to_tell": 1}, "mean_difference": -0.34, "mean_absolute_difference_as_percent_of_the_mean_size": 13.5, "mean_absolute_difference_in_changes_between_members_as_percent_of_their_mean_size": 11.0}, "RPBE against HSE06": {"on_each_member's_sign": {"agree": 3, "disagree": 0}, "on_each_pair's_order": {"agree": 2, "disagree": 0, "too_close_to_tell": 1}, "mean_difference": 0.29, "mean_absolute_difference_as_percent_of_the_mean_size": 11.5, "mean_absolute_difference_in_changes_between_members_as_percent_of_their_mean_size": 31.9}}}]}